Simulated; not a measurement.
{"formula": "YHfIrO6", "space_group": "P-31c", "property": "refractive index and optical absorption", "method": {"name": "r²SCAN by independent particles, moved to HSE06's gap, without excitons, local fields, phonons or spin–orbit coupling", "program": "dft", "known_error": "We have no test on magnets, and in our tests on 54 other crystals with direct gaps over 1.2 eV, it missed the refractive index measured below the gap by 3% on average."}, "notes": ["Spin–orbit coupling, which is left out, may change the gap and this spectrum.", "The onsets share the error of HSE06's gap. In our one test on a magnet of a 4d or 5d metal HSE06's gap was about 2 eV wider than the measured one, and in 44 magnetic insulators of 3d metals it missed by 0.7 eV on average.", "Coordinates of k are in the reciprocal axes of the conventional cell.", "The remaining notes are on the crystal's structure and ground state.", "The magnetic orders were compared without spin–orbit coupling, which is strong on Ir, and can change which is lowest.", "r²SCAN can choose the wrong magnetic order, or give one to a crystal that really has none."], "caution": "Some of these results are doubtful; see the notes after them.", "structure": {"cell": {"a": 5.251, "c": 9.773}, "sites": [["Y", "2b", 0, 0, 0], ["Hf", "2c", "1/3", "2/3", 0.25], ["Ir", "2d", "2/3", "1/3", 0.25], ["O", "12i", 0.0161, 0.3604, 0.6375]], "relaxed_in": "r²SCAN", "starting_structure": "a calculated one from the Alexandria database"}, "values": {"refractive_index_at_long_wavelengths": 2.66, "electronic_permittivity": 7.14, "refractive_index_at_589_nm": 1.54, "refractive_index_at_589_nm_by_polarisation": {"across c": 0.89, "along c": 2.66}, "birefringence_at_long_wavelengths": 0.726, "birefringence_at_589_nm": 2.035, "abbe_number": null, "onset_of_direct_absorption_at_1_per_μm_eV": 1.53, "onset_above_band_gap_eV": 0.02, "onset_of_direct_absorption_at_10_per_μm_eV": 1.56, "direct_absorption_at_589_nm_per_μm": 22, "efficiency_of_an_ideal_solar_cell_0.5_μm_thick_by_direct_absorption_percent": 30.4}, "ground_state": {"method": "r²SCAN", "program": "dft", "energy_above_hull_meV_per_atom": 95, "magnetic_order": "antiferromagnetic"}, "notes_on_the_results": {"notes": ["Every transition is moved up by 1.23 eV, which makes the least direct gap 1.53 eV, as in HSE06. The band gap in HSE06 is 1.50 eV, and without phonons nothing is absorbed between the two.", "The transition across r²SCAN's least direct gap, at a point near k = (0.46, −0.23, 0.45), is weak: its Kane energy 2|p|²/m is 0.10 eV, as a mean over polarisations (0.14 across c and 0.00 along c). No transition at that point up to 3.0 eV higher has a mean Kane energy of 1 eV. But absorption is strong just above that gap, so the transition across the least direct gap doesn't describe the edge.", "The polarisations' onsets lie close together: their spread, from where one reaches 1 per μm to where all do, is 0.07 eV.", "Up to 9 eV, the mean ε₂, smoothed by 0.1 eV, has 5 peaks, of which the lowest in energy and the most prominent are 14 at 1.7 eV, 2.6 at 2.5 eV, 3.6 at 3.8 eV and 6.3 at 8.6 eV.", "Light of 589 nm lies above the direct gap, so the index there is the real part of a complex one, which we haven't tested and which can change fast with the wavelength. The mean index doesn't rise from 656 nm to 486, where it is 1.98 and 1.86, so it has no Abbe number.", "The mean indices, the absorption, its onsets and the efficiency are from n and k averaged over the three principal polarisations, whose permittivities are the eigenvalues of the complex tensor. The electronic permittivity is the mean of those eigenvalues in the static limit, and so needn't be the mean index squared. At 589 nm the three polarisations have indices of 0.70, 1.24 and 2.67, and coefficients 4πk/λ of 28, 22 and 16 per μm. The principal polarisations aren't all linear here, so their indices differ from those of linear ones, which give the birefringence. The calculated state has less symmetry than the space group, so the principal polarisations aren't those that the space group singles out, and this spectrum is that of one domain. A figure across c is from ε averaged over that plane. Where the polarisations differ much, a real film or powder can be far from their mean, depending on its grains' size and orientation. Strong transitions at lower photon energies push at least one polarisation's ε₁ near or below zero there. Local fields and those transitions' lifetimes would move and weaken that resonance, so the values at this wavelength are only rough.", "Sunlight (AM1.5G) offers 28.8 mA/cm² above the band gap of 1.50 eV, of which a film 500 nm thick on a mirror, with no reflection at its front, absorbs 27.4. With only the radiative loss of a perfect absorber with that gap, a film's efficiency would be 30.4%. That is as uncertain as the absorption near the edge.", "The shift exceeds the gap that it corrects, so the strength of the absorption near the edge is uncertain. Where that absorption is strong, the index is uncertain too, even at long wavelengths. In a magnet one shift for all transitions is crude, and those within an ion's own shell, which colour many such crystals, are missing. Its magnetic order, with its orbitals, has less symmetry than the given structure, and so adds to any difference between polarisations. Domains, or warmth, would average that part out. If p, d or f levels of Ir form a band edge, spin–orbit coupling mixes them, which can brighten a weak or forbidden transition, though not one that parity forbids.", "The order of its spins splits polarisations that the given structure makes alike, so the spread of the onsets is unsure, and the birefringence may owe something to that order.", "HSE06 can hold up moments and open a false gap in a compound of a 4d or 5d metal that is really a metal, as many ruthenates and molybdates are.", "The remaining notes are on the crystal's structure and ground state.", "A distortion to a lower symmetry strains the crystal by up to 0.7% and shifts atoms by up to 0.06 Å, which is averaged out in the structure that is given.", "Without a U, the gap in r²SCAN of a compound with moments on an open d shell can be several times too narrow.", "By the formula's charges, its Ir has four 5d electrons, and in an octahedron spin–orbit coupling usually leaves such an ion with no moment (J = 0). So the real crystal may well have no moments on Ir, and no order of them. In our tests K₂OsBr₆ and Ba₂YIrO₆ kept their moments even with the coupling, though both are really non-magnetic (Warzanowski et al., doi:10.1103/PhysRevB.108.125120, 2023; and Hammerath et al., arXiv:1707.06027, 2017)."]}, "run_times": {"this_property": ["HSE06 single point with band energies (18 atoms, 32 k-points, bands at 5 k-points, spin-polarised): 91 s on 16 vCPUs (AMD EPYC).", "r²SCAN single point with independent-particle optics (18 atoms, 160 k-points, 40-point k-mesh for the optics, 172 bands, k·p interpolation between the k-points, spin-polarised): 70 s on 16 vCPUs (AMD EPYC).", "r²SCAN single point with independent-particle optics (18 atoms, 160 k-points, 1 k-point for the optics, 51 empty bands, spin-polarised): 74 s on 16 vCPUs (AMD EPYC).", "Together these used 63 vCPU-minutes."]}}